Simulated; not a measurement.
{"formula": "Li4Ba2InBi3", "space_group": "P-4m2", "property": "relaxed structure and formation energy", "method": {"name": "r²SCAN+rVV10", "program": "dft"}, "notes": ["A learned potential took the relaxation's first steps, and DFT finished it. No distortion of lower symmetry was looked for, except any that an order of spins or orbitals brings, so the crystal may be unstable against one.", "The hull is built from a list of measured and predicted phases of these elements, in the same method. Most of those were relaxed by a learned potential and then loosely by DFT, which in a few left the potential's cell as it was.", "Without spin–orbit coupling, which lowers free atoms of Tl, Pb, Bi and Po, the cohesive energy is too high.", "The states at the Fermi level are averaged over about 0.1 eV.", "A label such as Li1 counts that element's sites, in the structure's order.", "The formation energy is relative to bcc Li, bcc Ba, fcc In and rhombohedral Bi.", "Our list of phases has no other structure of this formula, so none was compared."], "caution": "Some of these results are doubtful; see the notes after them.", "structure": {"cell": {"a": 4.84, "c": 11.843}, "sites": [["Li", "1a", 0, 0, 0], ["Li", "1b", 0.5, 0.5, 0], ["Li", "2g", 0, 0.5, 0.3643], ["Ba", "2g", 0, 0.5, 0.7647], ["In", "1c", 0.5, 0.5, 0.5], ["Bi", "1d", 0, 0, 0.5], ["Bi", "2g", 0, 0.5, 0.1327]], "relaxed_in": "r²SCAN+rVV10", "before_relaxation": {"source": "a calculated one from the Alexandria database", "space_group": "P-4m2", "cell": {"a": 4.928, "c": 11.775}, "sites": [["Li", "1a", 0, 0, 0], ["Li", "1b", 0.5, 0.5, 0], ["Li", "2g", 0, 0.5, 0.3688], ["Ba", "2g", 0, 0.5, 0.7619], ["In", "1c", 0.5, 0.5, 0.5], ["Bi", "1d", 0, 0, 0.5], ["Bi", "2g", 0, 0.5, 0.1318]]}}, "values": {"formation_energy_eV_per_atom": -0.761, "energy_above_hull_meV_per_atom": 59, "cohesive_energy_eV_per_atom": 2.88, "band_gap_eV": 0.0, "states_at_fermi_level_per_eV_per_atom": 0.35, "unenhanced_sommerfeld_coefficient_mJ_per_K2_per_mol_of_atoms": 0.83, "density_g_per_cm3": 6.25, "volume_Å3_per_atom": 27.74, "magnetic_order": "ferromagnetic", "kind_of_order_is_decided_in_this_method": false, "net_moment_μB_per_formula_unit": 0.77, "formation_energy_with_spin_orbit_eV_per_atom": -0.765, "band_gap_with_spin_orbit_eV": 0.0, "states_at_fermi_level_with_spin_orbit_per_eV_per_atom": 0.41, "dimensions_of_bonding": 3, "is_polar": false, "nearest_neighbours_Å": {"Li–Bi": 2.74, "Li–In": 2.9, "Ba–Bi": 3.63}, "neighbours": {"Li1 and Li2": "4 Bi at 2.89 Å, 4 Li at 3.42 Å and 4 Ba at 3.69 Å", "Li3": "3 Bi (1 at 2.74 and 2 at 2.90 Å), 2 In at 2.90 Å and 4 Ba at 3.75 Å", "Ba": "6 Bi (4 at 3.63 and 2 at 3.96 Å), 8 Li (4 at 3.69 and 4 at 3.75 Å) and 2 In at 3.96 Å [1 more Bi at 4.36 Å]", "In": "4 Li at 2.90 Å, 4 Bi at 3.42 Å and 4 Ba at 3.96 Å [distorted cuboctahedron]", "Bi1": "4 Li at 2.90 Å, 4 In at 3.42 Å and 4 Ba at 3.96 Å [distorted cuboctahedron]", "Bi2": "5 Li (1 at 2.74 and 4 at 2.89 Å) and 4 Ba at 3.63 Å"}, "lowest_mixture_of_other_formulas": [{"formula": "Li4BaBi2", "space_group": "R-3m", "share_of_atoms": 0.438, "formation_energy_eV_per_atom": -0.811, "structure_is_from": "Alexandria"}, {"formula": "Li4Ba3Bi4", "space_group": "Immm", "share_of_atoms": 0.344, "formation_energy_eV_per_atom": -0.953, "structure_is_from": "the Materials Project"}, {"formula": "LiBaInBi2", "space_group": "I-4m2", "share_of_atoms": 0.125, "formation_energy_eV_per_atom": -0.717, "structure_is_from": "Alexandria"}, {"formula": "BaIn4", "space_group": "I4/mmm", "share_of_atoms": 0.094, "formation_energy_eV_per_atom": -0.516, "structure_is_from": "the Materials Project"}], "energy_above_that_mixture_meV_per_atom": 59}, "notes_on_the_results": {"notes": ["The values with spin–orbit coupling rest on a further run, with no atom moved and the spins started along c. All the others leave it out. The coupling's change in the states at the Fermi level is only rough, above all near a band's edge, since its tetrahedra aren't corrected for the bands' curvature.", "The magnetic order is undecided, since no order with opposed spins was tried. DFT often gives a metal weak moments that the real one lacks, so this one's may not be real."], "on_the_method": {"known_error": "On compounds with a large volume per atom in our tests, it missed measured formation enthalpies by 0.06 eV per atom and volumes by 1.7% on average. Its competing phases and elements may have used any of our builds. Put on one zero, their energies agreed within 0.13 meV per atom in nine of ten, but about one magnetic run in fifty ended in another state."}}, "run_times": {"relaxation_and_ground_state": ["The learned potential PET-MAD, first guess at the structure, which DFT may not use (10 atoms): 10 s on 4 vCPUs (AMD EPYC).", "r²SCAN+rVV10 single point, 5 runs (10 atoms): from 8 s (150 k-points, light settings) to 34 s (150 k-points, spin-polarised, light settings) on 4 vCPUs, summing to 98 s.", "r²SCAN+rVV10 single point (10 atoms, 300 k-points, spin-polarised): 29 s on 16 vCPUs (Intel Xeon).", "r²SCAN+rVV10 relaxation, 2 runs (10 atoms, 128 k-points, 5 steps): 20 s and 21 s (spin-polarised) on 16 vCPUs (Intel Xeon).", "r²SCAN+rVV10 single point with band energies (10 atoms, 300 k-points, bands at 102 k-points, spin-polarised): 40 s on 16 vCPUs (Intel Xeon).", "r²SCAN+rVV10 single point with density of states (10 atoms, 72 k-points, 576-point k-mesh for the density of states, spin-polarised): 28 s on 16 vCPUs (Intel Xeon).", "r²SCAN+rVV10+SOC single point with density of states (10 atoms, 72 k-points, 576-point k-mesh for the density of states): 41 s on 16 vCPUs (Intel Xeon).", "Together these used 55 vCPU-minutes."]}}